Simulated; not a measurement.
{"formula": "KAgYBr6", "space_group": "C2", "property": "electric field gradients and quadrupole couplings", "method": {"name": "r²SCAN+rVV10", "program": "dft", "known_error": "In our tests on 74 crystals, none a known magnet or with a U, 83 quadrupole couplings lay typically 10% from the measured ones, but small ones can be far off, and in four salts with nearly degenerate d orbitals Fe's Mössbauer splittings were mostly 1.6 to 3 times too large."}, "notes": ["The gradients are for atoms at rest. Vzz is the tensor's principal value of largest size. A coupling is the size of eQVzz/h, for the isotope's tabulated quadrupole moment Q (Stone, IAEA, INDC(NDS)-0833, 2021). A site's number counts its element's sites in the structure's order.", "The gradients are those of the magnetic state, whose order, uneven filling of the orbitals or slight distortion can give a site a gradient or an asymmetry that the structure's symmetry forbids. Where it makes a site's atoms differ, the largest is given. An NQR line leaves out the hyperfine field of that order, which would split it.", "The remaining notes are on the crystal's structure and ground state.", "Without a U, the gap in r²SCAN+rVV10 of a compound with moments on an open d shell can be several times too narrow.", "r²SCAN+rVV10 can choose the wrong magnetic order, or give one to a crystal that really has none."], "caution": "Some of these results are doubtful; see the notes after them.", "structure": {"cell": {"a": 7.454, "b": 11.746, "c": 6.976, "beta": 94.93}, "sites": [["K", "2a", 0, 0, 0], ["Ag", "2b", 0, 0.3199, 0.5], ["Y", "2b", 0, 0.6664, 0.5], ["Br", "4c", 0.1208, 0.4802, 0.7375], ["Br", "4c", 0.1845, 0.804, 0.7602], ["Br", "4c", 0.187, 0.1655, 0.7034]], "relaxed_in": "r²SCAN+rVV10", "starting_structure": "a calculated one from the Alexandria database"}, "values": {"sites": {"K": {"Vzz_1e21_V_per_m2": -0.49, "asymmetry": 0.27, "isotope": "39K", "quadrupole_coupling_size_MHz": 0.708, "highest_NQR_line_MHz": 0.358}, "Ag": {"Vzz_1e21_V_per_m2": -7.09, "asymmetry": 0.0}, "Y": {"Vzz_1e21_V_per_m2": -3.66, "asymmetry": 0.68}, "Br1": {"Vzz_1e21_V_per_m2": 25.3, "asymmetry": 0.55, "Vzz_axis": "towards a neighbouring Ag", "isotope": "79Br", "quadrupole_coupling_size_MHz": 189, "highest_NQR_line_MHz": 99.0}, "Br2": {"Vzz_1e21_V_per_m2": 4.98, "asymmetry": 0.84, "Vzz_axis": "at 12° to its shortest bond (to Y)", "isotope": "79Br", "quadrupole_coupling_size_MHz": 37.2, "highest_NQR_line_MHz": 20.6}, "Br3": {"Vzz_1e21_V_per_m2": 24.0, "asymmetry": 0.82, "Vzz_axis": "towards a neighbouring Ag", "isotope": "79Br", "quadrupole_coupling_size_MHz": 179, "highest_NQR_line_MHz": 99.0}}}, "ground_state": {"method": "r²SCAN+rVV10", "program": "dft", "energy_above_hull_meV_per_atom": 53, "magnetic_order": "antiferromagnetic"}, "notes_on_the_results": {"notes": ["By Löwdin's projections, Br1's p orbital along the axis of Vzz holds 1.69 electrons, and the two across it 1.87 each on average; Br2's p orbital along the axis of Vzz holds 1.79 electrons, and the two across it 1.87 each on average; Br3's p orbital along the axis of Vzz holds 1.70 electrons, and the two across it 1.88 each on average. These counts move charge from anions to cations, so they compare only between sites with like neighbours, and to about 0.03 electron. In our tests an imbalance of under 0.2 electron followed the gradient poorly.", "Where the asymmetry is near 1, Vzz's sign and axis say little."]}, "run_times": {"this_property": ["r²SCAN+rVV10 single point with electric field gradients (18 atoms, 64 k-points, spin-polarised): 57 s on 16 vCPUs (Intel Xeon).", "r²SCAN+rVV10 single point (18 atoms, 64 k-points, spin-polarised): 88 s on 16 vCPUs (Intel Xeon).", "Together these used 39 vCPU-minutes."]}}